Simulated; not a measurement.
{"formula": "CaNb2O6", "space_group": "Pbcn", "property": "relaxed structure and ground state", "method": {"name": "r²SCAN+rVV10", "program": "dft", "in_general": "The crystal is relaxed with density functional theory in a plane-wave PAW code, using r²SCAN+rVV10, with spin. That is r²SCAN, a meta-GGA functional, with the nonlocal rVV10 term for dispersion forces. DFT starts from a learned potential's guess (PET-MAD or PET-OMat) where that lies near the starting structure, and from the starting structure too where the guess goes far. A few collinear magnetic orders are tried wherever a moment survives, and the relaxation keeps the starting symmetry unless such an order lowers it. All this is at 0 K, for perfectly ordered crystals, without zero-point energy, spin–orbit coupling or a Hubbard U."}, "structure": {"cell": {"a": 14.968, "b": 5.726, "c": 5.206}, "sites": [["Ca", "4c", 0, 0.2261, 0.25], ["Nb", "8d", 0.1648, 0.3123, 0.6968], ["O", "8d", 0.0886, 0.0934, 0.5914], ["O", "8d", 0.0983, 0.4326, 0.9848], ["O", "8d", 0.2425, 0.3617, 0.3725]], "relaxed_in": "r²SCAN+rVV10", "starting_structure": "a measured one from the Crystallography Open Database", "before_relaxation": {"space_group": "Pbcn", "cell": {"a": 14.926, "b": 5.752, "c": 5.204}, "sites": [["Ca", "4c", 0, 0.2244, 0.25], ["Nb", "8d", 0.1653, 0.3166, 0.7013], ["O", "8d", 0.0893, 0.0997, 0.596], ["O", "8d", 0.1003, 0.428, 0.9944], ["O", "8d", 0.2424, 0.3649, 0.3734]]}}, "values": {"volume_Å3_per_atom": 12.39, "density_g_per_cm3": 4.79, "formation_energy_eV_per_atom": -3.172, "cohesive_energy_eV_per_atom": 6.82, "band_gap_eV": 4.17, "least_direct_gap_eV": 4.24, "magnetic_order": "none"}, "measured": ["Measured at an unlisted temperature: a = 14.926 Å, b = 5.752 Å and c = 5.204 Å (Cummings and Simonsen, American Mineralogist 55, 90, 1970; COD 9000191). The relaxed volume is 0.1% smaller. In the measured cell, the relaxed fractional coordinates put every atom within 0.07 Å of its measured place."], "notes_on_the_results": {"notes": ["Relaxed CaNb₂O₆: space group Pbcn, 36 atoms in the primitive cell, 12.39 Å³ per atom, 4.79 g/cm³", "Neighbours: Ca has 8 O (4 at 2.34, 2 at 2.41 and 2 at 2.73 Å). Nb has 6 O (5 at 1.78 to 2.08 and 1 at 2.38 Å) [NbO₆ octahedron, uneven bonds, angles 71 to 104°]. O1 has 1 Nb at 1.78 Å and 2 Ca at 2.34 and 2.41 Å. O2 has 2 Nb at 1.93 and 2.08 Å (115° apart) and 2 Ca at 2.34 and 2.73 Å. O3 has 3 Nb (1 at 1.94, 1 at 2.07 and 1 at 2.38 Å, the nearest two 136° apart). The shortest Nb–Nb distance is 3.38 Å, Ca–Nb 3.43 Å and Ca–Ca 3.67 Å.", "Formation energy: −3.172 eV per atom, from fcc Ca (space group Fm-3m), bcc Nb (space group Im-3m) and O₂ molecules.", "Cohesive energy: 6.82 eV per atom, from free atoms. The elements' own are Ca 2.21, Nb 6.77, O 2.85. The calculated values leave out spin–orbit coupling, which lowers the cohesive energy of this crystal by 0.02 eV per atom, to 6.80. That estimate has only the changes in the elements' own cohesive energies.", "Magnetism: no moments survive from a start with parallel spins.", "Band gap (r²SCAN+rVV10): 4.17 eV, indirect, from a point near k = (0, 0, 0.31) to Γ. The least direct gap is 4.24 eV, at Γ. Here k is in the reciprocal axes of the conventional cell."]}, "run_times": {"this_calculation": ["r²SCAN+rVV10 single point, 2 runs (36 atoms): 16 s (100 k-points) and 59 s (24 k-points, spin-polarised) on 16 vCPUs (AMD EPYC).", "r²SCAN+rVV10 relaxation (36 atoms, 24 k-points, 7 steps): 59 s on 16 vCPUs (AMD EPYC).", "r²SCAN+rVV10 single point with band energies, 2 runs (36 atoms, 24 k-points): 17 s (bands at 48 k-points) and 23 s (bands at 11 k-points) on 16 vCPUs (AMD EPYC).", "Together these used 46 vCPU-minutes."]}}